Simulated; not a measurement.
{"formula": "La2MgN2Cl2", "space_group": "I4/mmm", "property": "spin–orbit splittings at the band edges", "method": {"name": "r²SCAN with spin–orbit coupling", "program": "dft", "known_error": "In our tests on 11 semiconductors with no atom heavier than tellurium, r²SCAN's split-off energies were typically 5% under the measured ones (in Carrier and Wei, arXiv:cond-mat/0403409), while its gaps are usually too narrow, and its spin splittings have had only one test against measurement (Sakano et al., arXiv:1205.3005)."}, "notes": ["The bands, and so the gap, were made self-consistent with spin–orbit coupling, with no atom moved.", "The crystal has an inversion, which with time reversal keeps every level twofold, so no band's spins are split.", "Coordinates of k are in the reciprocal axes of the conventional cell."], "values": {"r²SCAN_gap_without_the_coupling_eV": 0.95, "r²SCAN_gap_with_the_coupling_eV": 0.95, "valence_top_at": "near k = (0.5, 0.5, 0.05)", "conduction_bottom_at": "zone-boundary point k = (0, 0, 1)", "valence_spin_splitting_meV": 0, "valence_spin_splitting_coefficient_α_eV_Å": 0, "conduction_spin_splitting_meV": 0, "conduction_spin_splitting_coefficient_α_eV_Å": 0}, "structure": {"cell": {"a": 4.152, "c": 15.153}, "sites": [["La", "4e", 0, 0, 0.3992], ["Mg", "2a", 0, 0, 0], ["N", "4c", 0, 0.5, 0], ["Cl", "4e", 0, 0, 0.1864]], "relaxed_in": "r²SCAN", "starting_structure": "a calculated one from the Alexandria database"}, "ground_state": {"method": "r²SCAN", "program": "dft", "energy_above_hull_meV_per_atom": 45, "magnetic_order": "none"}, "notes_on_the_results": {"notes": ["Without the coupling, neither edge is a threefold level that lies clear of the other bands, so no split-off energy is given.", "The remaining notes are on the crystal's structure and ground state.", "At its size, the gap in r²SCAN is typically 20 to 40% too narrow, by our tests, and can be under half the real one."]}, "run_times": {"this_property": ["r²SCAN+SOC single point with band energies (7 atoms, 147 k-points, with a search for the band edges over many further k-points): 12 s on 16 vCPUs (Intel Xeon)."]}}